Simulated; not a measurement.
{"formula": "Sr4Nb2O9", "space_group": "P6_3/m", "property": "point defect", "of": {"defect": "interstitial Nb"}, "method": {"name": "r²SCAN supercell at one k-point, searched from several starting structures in PBEsol, corrected for its size, and set against HSE06's band edges", "program": "VASP 6.6.1, with our DFT code for the band edges and the permittivity, and pydefect 0.10.1 for the correction", "known_error": "This sort of defect wasn't checked systematically, but donors' levels deeper than 0.1 eV were 0.4 eV from measured ones on average, and anion vacancies' 0.6 eV; formation energies were 0.5 eV off for Schottky and Frenkel pairs, nearly all in halides, and a like calculation of neutral oxygen vacancies was 0.8 eV off."}, "notes": ["Charges from +5 to −3 were calculated, in a supercell of 90 atoms whose images lie 10.2 Å apart. There, at one mean-value k-point, away from Γ, VASP relaxed 22 defect structures with PBEsol, and then, with r²SCAN, the best at each charge that the defect held. A relaxation stops, often at its first step in the second functional, once it is predicted to gain under 4 meV more in the first or 8 meV in the second, and that gain is counted. One that runs out of steps may have up to 50 meV left. The size correction (after Kumagai and Oba) uses a static permittivity of 16.5 to 19.6 by axis.", "Each charge's spin was chosen in PBEsol, at a k-point that splits degenerate levels, so a higher one may be the true one. Only its likeliest places were calculated, so a lower one may have been missed. Only the nearest neighbours are listed, so longer bonds may be left out.", "The remaining notes are on the crystal's structure and ground state.", "In a wide-gap oxide of Ti, V, Nb, Ta, Mo or W, the gap in r²SCAN is typically 0 to 15% below the measured edge of absorption, by our tests."], "caution": "Some of these results are doubtful; see the notes after them.", "structure": {"cell": {"a": 5.883, "c": 15.692}, "sites": [["Sr", "2a", 0, 0, 0.25], ["Sr", "2b", 0, 0, 0], ["Sr", "4f", "1/3", "2/3", 0.1389], ["Nb", "4f", "1/3", "2/3", 0.6542], ["O", "6h", 0.448, 0.0374, 0.25], ["O", "12i", 0.0826, 0.3501, 0.6032]], "relaxed_in": "r²SCAN", "starting_structure": "a calculated one from the Materials Project"}, "values": {"stable_charges": null, "transition_levels": null}, "ground_state": {"method": "r²SCAN", "program": "our DFT code", "energy_above_hull_meV_per_atom": 0, "magnetic_order": "none"}, "notes_on_the_results": {"notes": ["The band edges are HSE06's, by our DFT code, 5.4 eV apart. Aligned by the mean electrostatic potential, HSE06's valence-band top lies 0.75 eV below r²SCAN's, and its conduction-band bottom 0.36 eV above r²SCAN's, whose gap is 4.30 eV with the supercell's settings. Unless it is said below, a deep level stays put while those edges move, so its depth changes by that edge's shift.", "The defect's levels aren't settled, since at a charge of +5 and +4 the whole cell rearranged. Started from the same rearrangement, the perfect supercell gains nothing that matters in PBEsol, so the rearrangement is the defect's own, and reaches too far for this cell.", "The study goes on without counting those runs of the defect, so none of the numbers below is settled. That leaves no calculated state at a charge of +5 and +4, though one there may be stable. It may lie far lower, so any formation energy below may be far too high, and any charge beyond those that were calculated is a guess. As the Fermi level rises through the gap, the defect's charge goes from +3 to +2, then +1, then 0, then −1, then −2, then −3. (+3/+2) lies 3.55 eV above the valence-band top and 1.86 eV below the conduction-band bottom. (+2/+1) lies 3.95 eV above the valence-band top and 1.46 eV below the conduction-band bottom. (+1/0) lies 4.27 eV above the valence-band top and 1.14 eV below the conduction-band bottom. (0/−1) lies 4.48 eV above the valence-band top and 0.94 eV below the conduction-band bottom. (−1/−2) lies 4.57 eV above the valence-band top and 0.84 eV below the conduction-band bottom. (−2/−3) lies 4.66 eV above the valence-band top and 0.76 eV below the conduction-band bottom.", "At a charge of +3, it has 6 O at 2.04 to 2.21 Å, and 3 O atoms have moved 0.8 Å towards it. At a charge of +2, with one unpaired electron and 69% of the atoms' spin on one Nb, it has 6 O at 2.11 to 2.32 Å and 1 Nb at 2.54 Å, and 3 O atoms have moved 0.7 to 0.9 Å towards it. At a charge of +1, with two unpaired electrons and 57% of the atoms' spin on one Nb, it has 6 O at 2.20 to 2.29 Å and 1 Nb at 2.55 Å, and 3 O atoms have moved 0.8 to 0.9 Å towards it. At a charge of 0, with one unpaired electron and 77% of the atoms' spin on one Nb, it has 5 O at 1.99 to 2.42 Å and 1 Nb at 2.39 Å, and one O atom has moved 1.2 Å towards it. At a charge of −1, it has 5 O at 2.00 to 2.39 Å and 1 Nb at 2.41 Å, and one O atom has moved 1.2 Å towards it.", "Formation energy, not settled: 0.51 eV with the Fermi level in mid-gap (−7.61 eV at the valence-band top and 1.63 eV at the conduction-band bottom), under the conditions of growth that favour the defect most, with a chemical potential, counted from the element at 0 K, of −0.02 eV for Nb, in equilibrium with solid Sr₆Nb₂O₁₁ from Alexandria and solid SrNb₂O₄ from the Materials Project. Under the conditions that favour it least, it costs 9.06 eV more. Where the energy is below zero, the defect would form until it had moved the Fermi level.", "At a charge of +2 the defect can capture a hole from the valence-band top, which frees 3.55 eV. Its luminescence isn't settled, since its levels aren't, so these numbers are only for information. The atoms then move, by 5.2 amu^½ Å in mass-weighted distance, and give 0.74 eV to phonons, so the emission peaks at 2.81 eV. Of that relaxation, 0.28 eV is the correction for the cell's size, mostly for the ions' polarisation beyond it. The motion and its forces are only those within the cell. By the forces that set off that motion, the phonons' mean energy is 65 meV, and so the Huang–Rhys factor is 11. That makes the band 0.52 eV wide at half its height in the cold, and 0.56 eV at 300 K. The two states' parabolas cross 2.7 eV up, which is the classical barrier to capture without light. Any error in HSE06's gap passes into these energies.", "At a charge of +5, +4, +3 and +1 at least one starting structure didn't settle, or rearranged the whole cell, and is left out. Where Nb has a partly filled d or f shell, its levels are less sure, since r²SCAN misplaces such a shell.", "These further numbers aren't settled. States at a charge of +5 and +4 aren't counted, since the whole cell rearranged. If they are counted, then by r²SCAN's own states, at +5, +4, +3, +2, +1, 0, −1, −2 and −3, (+5/+3) lies 2.09 eV below the conduction-band bottom, and the uncounted state at a charge of +4 misses being stable by 0.55 eV. The formation energy in mid-gap is then −0.71 eV, under the conditions of growth that favour the defect most.", "The remaining notes are on the crystal's structure and ground state.", "The crystal's relaxation began in space group P-1 with 30 atoms in the primitive cell, and ended within 0.03 Å of the higher symmetry of space group P6_3/m."]}, "run_times": {"this_property": ["Our DFT code, r²SCAN single point, 2 runs (30 atoms): 16 s (24 k-points) and 48 s (112 k-points) on 16 vCPUs (Intel Xeon).", "Our DFT code, HSE06 single point with band energies (30 atoms, 16 k-points, bands at 1 k-point): 4.0 min on 16 vCPUs (Intel Xeon).", "Our DFT code, r²SCAN single point with band energies (30 atoms, 50 k-points, bands at 4 k-points): 13 s on 16 vCPUs (Intel Xeon).", "Our DFT code, r²SCAN DFPT Γ-point phonons, permittivity and Born charges with their ground state (30 atoms, 24 k-points, 32-point k-mesh for the field's response in a reduced basis): 37 min on 16 vCPUs (Intel Xeon).", "pydefect, finite-size charge corrections, 29 runs: 2 to 3 s each on 4 vCPUs (AMD EPYC), summing to 75 s.", "Its runs, timed or not, include those on the perfect crystal, and any on an element, but not those behind its hull of competing phases."]}}